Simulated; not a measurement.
{"title": "Co-reactant's ligand exchange, on β-Si₃N₄(0001) with 6.0 NH₂ and 6.0 NH per nm²: first MoCl₅ binds at N–H and loses Cl as HCl; and in this step N₂H₄ replaces the grafted group's Cl with NHNH₂, releasing HCl", "sort": "co-reactant's ligand exchange", "process": "Steps of this sort occur in a co-reactant's half-cycle of atomic layer deposition. These molecules and this surface are one of many combinations that were calculated for comparison, and need not be a working process.", "equation": "N–MoCl₄* + N₂H₄ → N–MoCl₃(NHNH₂)* + HCl", "notation": "A star marks what is bound to the surface. The atoms before a grafted atom count the surface's hydrogens that its ligands have taken, and it may be bonded to more.", "surface": "β-Si₃N₄(0001) with 6.0 NH₂ and 6.0 NH per nm², carrying the product of N–H* + MoCl₅ → N–MoCl₄* + HCl. Its Mo atom is bonded to one N of the face's own. Beyond those equations, a proton has moved between the face's own groups, making an NH₂ bonded to two Si", "molecules": ["MoCl₅, molybdenum pentachloride", "N₂H₄, hydrazine", "HCl, hydrogen chloride"], "series": [{"series": "on several surfaces: first MoCl₅ binds at X–H and loses Cl as HCl; and in this step N₂H₄ replaces the grafted group's Cl with NHNH₂, releasing HCl", "what_changes": "the surface", "here": "β-Si₃N₄(0001) with 6.0 NH₂ and 6.0 NH per nm²"}, {"series": "on β-Si₃N₄(0001) with 6.0 NH₂ and 6.0 NH per nm²: first MCl₅ binds at N–H and loses Cl as HCl; and in this step N₂H₄ replaces the grafted group's Cl with NHNH₂, releasing HCl", "what_changes": "the central atom M", "here": "Mo"}, {"series": "on β-Si₃N₄(0001) with 6.0 NH₂ and 6.0 NH per nm²: first a precursor of Mo binds at N–H and loses Cl as HCl; and in this step N₂H₄ replaces the grafted group's Cl with NHNH₂, releasing HCl", "what_changes": "the rest of the precursor", "here": "MoCl₅"}, {"series": "on β-Si₃N₄(0001) with 6.0 NH₂ and 6.0 NH per nm²: first MoCl₅ binds at N–H and loses Cl as HCl; and in this step HY replaces the grafted group's Cl with Y, releasing HCl", "what_changes": "the molecule HY", "here": "N₂H₄"}], "method": {"slab": "The slab was cut from the bulk crystal, with five atomic planes. Its lowest layers are held at the bulk's places, and their cut bonds are capped with H. Its top was annealed with the learned potential PET-MAD-S 1.6, and r²SCAN+rVV10 then chose among several forms. The cell has r²SCAN+rVV10's own lattice constants. The crystal's own narrow channels run straight through the slab, to its held back. For this record DFT relaxed all but the 60 held atoms of the slab's 163 (MoSi₄₅N₆₉H₄₄Cl₄), in a periodic cell of 13.16 by 13.16 Å at 120° (1.50 nm²) that is 27.5 Å high.", "dft": "Plane-wave PAW DFT in our DFT code, with a cutoff of 510 eV (around which the plane waves fade out), the Γ point alone, Gaussian smearing of 0.01 eV and a dipole correction. Each gas is one molecule in a box, at the same cutoff. Structures were converged on r²SCAN+rVV10's own forces, to 0.03 eV/Å unless a doubt says otherwise, by our optimiser, in which a learned potential only chooses the next point. Each energy is then a single point with a search for lower electronic states, magnetic ones included. The values in HSE06-D3(BJ), rev-vdW-DF2, RPBE and ωB97M-V are such single points on r²SCAN+rVV10's structures, and not those methods' own minima or saddles. RPBE has no dispersion term, so can put a state that dispersion binds, as it does a large adsorbed molecule, far too high.", "search": "Paths were searched with the potential PET-MAD (PET-MAD-S 1.6, learned from r²SCAN without spin), with D3(BJ) added. From 16 choices of reacting atoms it relaxed 323 poses with the bonds half made, tried to climb from 56 of them to saddles, and drove the bonds from 30 other starts, and found 49 paths, repeats included. The choices were of these sorts: at the grafted Mo, with the molecule's hydrogen going straight to the Cl; at the grafted Mo, with the proton brought to an NH bonded to two Si; at the grafted Mo, with the proton brought to an NH₂ bonded to one Si. A second learned potential made 173 further searches for saddles and relaxed 200 poses of the adsorbed gas. 11 of the lowest paths were then tried in DFT. The record gives one that runs downhill from the gas if there is one, and otherwise the lowest, preferring those without side reactions. Each saddle has a negative curvature in DFT, and was followed down on both sides. A lower path, or another reaction altogether, may exist. Any barrier between the gas and the path's start wasn't searched for in DFT.", "zero_point_terms": "They are harmonic, from the vibrations of 12 atoms at and around the reacting bonds, with all the others held. Each is for r²SCAN+rVV10's own states, and needn't suit a method whose value is between others."}, "known_errors": ["This sort of step missed our check against measurements. Against 4 measured apparent activation energies, of silanes with silica's OH and of water with Al–CH₃, with zero-point terms added, r²SCAN+rVV10 was off by 0.27 eV on average (31% of their mean size), and too low in 2. On the same structures the error was 0.26 eV (30%) in HSE06-D3(BJ), 0.28 eV (33%) in rev-vdW-DF2, 0.48 eV (56%) in RPBE. Of 5 differences over 0.3 eV between those cases, r²SCAN+rVV10 had the right sign in 3, and was off by 0.45 eV (55%) on average. One reference was measured in supercritical CO₂, and one is our slope through two measured rates. No barrier of a metal precursor, or on a nitride, was checked. As a rough test of energies, one molecule's ligand exchanges in r²SCAN+rVV10 released this share of a whole cycle's measured heat, which includes the film's condensation: 72% for Al₂O₃.", "In 97 random steps of this kind, searched with one potential, a second search with twice the tries found a path more than 0.1 eV lower, or one with no barrier, in 16, where barriers averaged 0.9 eV. Three slower ones hadn't ended, and neither search can find a mechanism that wasn't among its routes.", "On our structures, mostly of non-metals, VASP's single points repeated 133 of r²SCAN+rVV10's barriers to 0.008 eV on average (1% of their mean size), and 159 reaction energies to 0.012 eV (1%). A finer k-mesh moved such values by under 0.01 eV on average (under 1%), and by 0.17 eV at most.", "Energies are electronic ones, extrapolated to no smearing, with no zero-point, thermal or entropy terms and no spin–orbit coupling. They hold for this slab and coverage, and the slab's size wasn't varied for this case."], "doubts": ["Some of these results are doubtful; see the notes after them."], "reacting_bonds": {"site_and_mechanism": "at the grafted Mo, with the molecule's hydrogen going straight to the Cl", "bonds_to_form": ["Mo159–N164"], "bonds_to_break": ["N164–H166", "Mo159–Cl160"], "pairs_that_the_search_drew_together": ["H166–Cl160"]}, "outcome": "Two saddles were found on the path. The path's largest rise is from the path's start to the products apart.", "values": [{"quantity": "barrier", "definition": "The energy of saddle 2 less that of the path's start. It's the path's largest rise from a minimum to a later saddle.", "eV": {"r²SCAN+rVV10": 1.2, "HSE06-D3(BJ)": 1.19, "rev-vdW-DF2": 1.1, "RPBE": 1.01, "ωB97M-V": 1.21}, "agreement": "The slab's 4 methods with dispersion span 0.11 eV, or 9% of r²SCAN+rVV10's value.", "zero_point_term_to_add_eV": {"r²SCAN+rVV10": -0.17}}, {"quantity": "saddle's energy from the gas", "definition": "The energy of saddle 2 less that of the reactants apart. It's negative where the saddle lies below the gas's level.", "eV": {"r²SCAN+rVV10": 0.16, "HSE06-D3(BJ)": 0.27, "rev-vdW-DF2": 0.18, "RPBE": 0.65, "ωB97M-V": 0.22}, "agreement": "The slab's 4 methods with dispersion agree on the sign, and span 0.11 eV, or 69% of r²SCAN+rVV10's value. RPBE, without dispersion, has the same sign as r²SCAN+rVV10.", "zero_point_term_to_add_eV": {"r²SCAN+rVV10": -0.08}}, {"quantity": "reverse barrier, out of an earlier well", "definition": "The energy of saddle 1 less that of intermediate 2. It's the largest such rise on the way back from the path's end. Intermediate 2 comes before the step's own change is complete, and from the path's end back to it the largest rise is only 0.00 eV in r²SCAN+rVV10.", "eV": {"r²SCAN+rVV10": 0.72, "HSE06-D3(BJ)": 0.71, "rev-vdW-DF2": 0.71, "RPBE": 0.64, "ωB97M-V": 0.77}, "agreement": "The slab's 4 methods with dispersion span 0.06 eV, or 8% of r²SCAN+rVV10's value.", "zero_point_term_to_add_eV": {"r²SCAN+rVV10": 0.01}}, {"quantity": "largest rise", "definition": "Each method's own largest rise from one state to a later one, between the reactants and the products, among the states that it calculated. In r²SCAN+rVV10 it's from the path's start to the products apart.", "eV": {"r²SCAN+rVV10": 1.59, "HSE06-D3(BJ)": 1.58, "rev-vdW-DF2": 1.44, "RPBE": 1.05, "ωB97M-V": 1.58}, "agreement": "The slab's 4 methods with dispersion span 0.15 eV, or 9% of r²SCAN+rVV10's value.", "zero_point_term_to_add_eV": {"r²SCAN+rVV10": -0.21}}, {"quantity": "adsorption energy", "definition": "The energy of the path's start less that of the reactants apart. It's negative where the gas binds, before it reacts. Only places near the reacting sites were searched.", "eV": {"r²SCAN+rVV10": -1.04, "HSE06-D3(BJ)": -0.93, "rev-vdW-DF2": -0.93, "RPBE": -0.37, "ωB97M-V": -0.99}, "agreement": "The slab's 4 methods with dispersion agree on the sign, and span 0.11 eV, or 11% of r²SCAN+rVV10's value. RPBE, without dispersion, has the same sign as r²SCAN+rVV10.", "zero_point_term_to_add_eV": {"r²SCAN+rVV10": 0.09}}, {"quantity": "reaction energy", "definition": "The energy of the products apart less that of the reactants apart. It's negative where the step releases energy. The surface after was relaxed from this path's end, and may not be in its lowest form.", "eV": {"r²SCAN+rVV10": 0.55, "HSE06-D3(BJ)": 0.65, "rev-vdW-DF2": 0.52, "RPBE": 0.68, "ωB97M-V": 0.58}, "agreement": "The slab's 4 methods with dispersion agree on the sign, and span 0.13 eV, or 24% of r²SCAN+rVV10's value. RPBE, without dispersion, has the same sign as r²SCAN+rVV10.", "zero_point_term_to_add_eV": {"r²SCAN+rVV10": -0.11}}, {"quantity": "reaction energy to the lowest product found", "definition": "The same equation's energy, to the lowest product of a separate search over sites and conformers, which a learned potential proposed and DFT relaxed. No path to that product was calculated. This case's series take this value. Its route or site, before it relaxed: at the grafted Mo, with the proton brought to an NH₂ bonded to one Si. In it N144 is bonded to H150, H145 and Si90; Mo159 is bonded to N151, N164, Cl160, Cl163 and Cl161; N164 is bonded to H167, N165 and Mo159.", "eV": {"r²SCAN+rVV10": 0.41, "HSE06-D3(BJ)": 0.49, "rev-vdW-DF2": 0.36, "RPBE": 0.51, "ωB97M-V": 0.54}, "agreement": "The slab's 4 methods with dispersion agree on the sign, and span 0.18 eV, or 44% of r²SCAN+rVV10's value. RPBE, without dispersion, has the same sign as r²SCAN+rVV10."}, {"quantity": "reaction energy before anything leaves", "definition": "The energy of the path's end less that of the reactants apart.", "eV": {"r²SCAN+rVV10": 0.16, "HSE06-D3(BJ)": 0.27, "rev-vdW-DF2": 0.17, "RPBE": 0.62, "ωB97M-V": 0.23}, "agreement": "The slab's 4 methods with dispersion agree on the sign, and span 0.11 eV, or 69% of r²SCAN+rVV10's value. RPBE, without dispersion, has the same sign as r²SCAN+rVV10.", "zero_point_term_to_add_eV": {"r²SCAN+rVV10": -0.07}}, {"quantity": "desorption energy of what leaves", "definition": "The energy of the products apart less that of the path's end. It includes the surface's relaxation afterwards, and no barrier to it was searched for.", "eV": {"r²SCAN+rVV10": 0.4, "HSE06-D3(BJ)": 0.39, "rev-vdW-DF2": 0.35, "RPBE": 0.06, "ωB97M-V": 0.35}, "agreement": "The slab's 4 methods with dispersion agree on the sign, and span 0.05 eV, or 13% of r²SCAN+rVV10's value. RPBE, without dispersion, has the same sign as r²SCAN+rVV10.", "zero_point_term_to_add_eV": {"r²SCAN+rVV10": -0.04}}], "rate_constants": {"about": "log₁₀ of rates in s⁻¹ over one saddle at one site, by harmonic transition-state theory. Each takes its method's energies, and r²SCAN+rVV10's quantum vibrations of the atoms that the zero-point terms cover, with those under 50 cm⁻¹ raised to that. The spread is that of the methods with dispersion. It isn't the whole error, since tunnelling, other paths, anharmonic motion and the other atoms' entropy are left out. None is given where a barrier is too low for the theory, or from a molecule that the method binds by under 3kT. They haven't been checked against measurements, and aren't rates of growth or etching.", "tables": [{"of": "From the gas over saddle 2. It's for a free site and an ideal gas at 1 Torr, and holds while adsorbed molecules mostly desorb again. None is given where they would mostly fill the site. The products lie above this saddle, so the whole step can be far slower.", "rates": [{"celsius": 100, "log10_per_second": {"r²SCAN+rVV10": null, "HSE06-D3(BJ)": -1.1, "rev-vdW-DF2": 0.1, "RPBE": -6.2, "ωB97M-V": null}}, {"celsius": 200, "log10_per_second": {"r²SCAN+rVV10": 0.7, "HSE06-D3(BJ)": -0.5, "rev-vdW-DF2": 0.5, "RPBE": -4.5, "ωB97M-V": 0.1}, "spread_in_decades": 1.2}, {"celsius": 300, "log10_per_second": {"r²SCAN+rVV10": 0.9, "HSE06-D3(BJ)": 0.0, "rev-vdW-DF2": 0.8, "RPBE": -3.4, "ωB97M-V": 0.4}, "spread_in_decades": 0.9}, {"celsius": 400, "log10_per_second": {"r²SCAN+rVV10": 1.1, "HSE06-D3(BJ)": 0.3, "rev-vdW-DF2": 1.0, "RPBE": -2.5, "ωB97M-V": 0.7}, "spread_in_decades": 0.8}]}, {"of": "From the path's start over saddle 2. The molecule can desorb instead, so this doesn't rank gases by how readily they react. The products lie above this saddle, so the whole step can be far slower.", "rates": [{"celsius": 100, "log10_per_second": {"r²SCAN+rVV10": -0.9, "HSE06-D3(BJ)": -0.9, "rev-vdW-DF2": 0.3, "RPBE": 1.5, "ωB97M-V": -1.2}, "spread_in_decades": 1.5}, {"celsius": 200, "log10_per_second": {"r²SCAN+rVV10": 2.0, "HSE06-D3(BJ)": 2.1, "rev-vdW-DF2": 3.1, "RPBE": 4.0, "ωB97M-V": 1.9}, "spread_in_decades": 1.2}, {"celsius": 300, "log10_per_second": {"r²SCAN+rVV10": 4.0, "HSE06-D3(BJ)": 4.0, "rev-vdW-DF2": 4.8, "RPBE": 5.6, "ωB97M-V": 3.9}, "spread_in_decades": 0.9}, {"celsius": 400, "log10_per_second": {"r²SCAN+rVV10": 5.4, "HSE06-D3(BJ)": 5.4, "rev-vdW-DF2": 6.1, "RPBE": 6.8, "ωB97M-V": 5.3}, "spread_in_decades": 0.8}]}, {"of": "Backwards from intermediate 2 over saddle 1.", "rates": [{"celsius": 100, "log10_per_second": {"r²SCAN+rVV10": 2.4, "HSE06-D3(BJ)": 2.6, "rev-vdW-DF2": 2.6, "RPBE": 3.6, "ωB97M-V": 1.7}, "spread_in_decades": 0.9}, {"celsius": 200, "log10_per_second": {"r²SCAN+rVV10": 4.6, "HSE06-D3(BJ)": 4.7, "rev-vdW-DF2": 4.6, "RPBE": 5.4, "ωB97M-V": 4.0}, "spread_in_decades": 0.7}, {"celsius": 300, "log10_per_second": {"r²SCAN+rVV10": 5.9, "HSE06-D3(BJ)": 6.0, "rev-vdW-DF2": 6.0, "RPBE": 6.7, "ωB97M-V": 5.5}, "spread_in_decades": 0.5}, {"celsius": 400, "log10_per_second": {"r²SCAN+rVV10": 6.9, "HSE06-D3(BJ)": 7.0, "rev-vdW-DF2": 7.0, "RPBE": 7.5, "ωB97M-V": 6.5}, "spread_in_decades": 0.5}]}]}, "notes": ["Where two minima follow each other on the path, the saddle between them wasn't located. They can differ in conformation or in bonding.", "The first search's path had its top at +0.23 eV from the reactants apart in r²SCAN+rVV10, and a saddle at which none of the step's bonds was clearly changing. So the search was repeated from another seed. This record gives the second path. The first's last energy is +0.48 eV."], "states": {"about": "All of these are r²SCAN+rVV10's, unless a key names another method. An atom's number is its place in the cell, and a bonded neighbour is any atom within about 1.3 times the sum of the covalent radii, which at a saddle can be a mere contact. Energies count from the surface before the step, with any arriving gas far away. An imaginary wavenumber is from DFT's curvature along a direction that the optimiser's model gave, so its size is a lower limit. Stiff vibrations are the harmonic ones above 1300 cm⁻¹, of the atoms around the reacting bonds alone. Atoms' moments are Hirshfeld's. A slab's gap and edges are those of the whole thin slab at its k-points, surface states and underside included, so they aren't the material's own. Where a molecule has no bound empty level, its LUMO is a state of its box. The dipole is the whole cell's, and is positive where its positive end is on top.", "in_order": [{"state": "the surface before the step", "is": "a minimum", "lengths_Å": {"Mo159–Cl160": 2.35}, "bonded_neighbours_Å": {"Mo159": "N151 1.72, Cl163 2.34, Cl160 2.35, Cl161 2.36, Cl162 2.38", "Cl160": "Mo159 2.35"}, "bader_charges_e": {"Mo159": 2.09, "Cl160": -0.59}, "moments_muB": {"cell": 1.0, "Mo159": 0.84}, "gap_eV": {"r²SCAN+rVV10": 1.89, "HSE06-D3(BJ)": 3.07}, "band_edges_from_the_vacuum_eV": {"r²SCAN+rVV10": {"highest_filled": -5.71, "lowest_empty": -3.83}, "HSE06-D3(BJ)": {"highest_filled": -6.57, "lowest_empty": -3.5}}, "dipole_e_Å": -0.96}, {"state": "the arriving gas", "is": "a molecule of N₂H₄", "lengths_Å": {"N164–H166": 1.02}, "stiff_vibrations_per_cm": [1305, 1338, 1673, 1686, 3441, 3453, 3547, 3556], "bonded_neighbours_Å": {"N164": "H167 1.01, H166 1.02, N165 1.43", "H166": "N164 1.02"}, "bader_charges_e": {"N164": -0.69, "H166": 0.33}, "homo_lumo_gap_eV": {"r²SCAN+rVV10": 5.77, "HSE06-D3(BJ)": 6.32}}, {"state": "the path's start", "is": "a minimum", "energy_eV": -1.04, "lengths_Å": {"Mo159–N164": 2.41, "N164–H166": 1.02, "Mo159–Cl160": 2.38, "H166–Cl160": 3.3}, "stiff_vibrations_per_cm": [1494, 1630, 1689, 3421, 3449, 3487, 3523], "bonded_neighbours_Å": {"Mo159": "N151 1.75, N164 2.41, Cl160 2.38, Cl163 2.38, Cl162 2.40, Cl161 2.41", "Cl160": "Mo159 2.38", "N164": "H167 1.02, H166 1.02, N165 1.46, Mo159 2.41", "H166": "N164 1.02"}, "bader_charges_e": {"Mo159": 2.13, "Cl160": -0.62, "N164": -0.76, "H166": 0.39, "sum over the atoms from the gas": 0.1}, "moments_muB": {"cell": 1.0, "Mo159": 0.88}, "gap_eV": {"r²SCAN+rVV10": 1.91, "HSE06-D3(BJ)": 3.11}, "dipole_e_Å": -0.57}, {"state": "saddle 1", "is": "a saddle", "energy_eV": 0.01, "lengths_Å": {"Mo159–N164": 2.23, "N164–H166": 1.04, "Mo159–Cl160": 3.7, "H166–Cl160": 2.04}, "angles_deg": {"H166–N164–Mo159": 100, "Cl160–Mo159–N164": 51}, "imaginary_wavenumber_per_cm": 85, "stiff_vibrations_per_cm": [1454, 1545, 1676, 3046, 3404, 3453, 3497], "bonded_neighbours_Å": {"Mo159": "N151 1.73, N164 2.23, Cl163 2.31, Cl161 2.36, Cl162 2.36", "Cl160": "none", "N164": "H167 1.02, H166 1.04, N165 1.44, Mo159 2.23", "H166": "N164 1.04"}, "bader_charges_e": {"Mo159": 2.08, "Cl160": -0.78, "N164": -0.82, "H166": 0.47}, "moments_muB": {"cell": 1.0, "Mo159": 0.87}, "gap_eV": {"r²SCAN+rVV10": 1.89, "HSE06-D3(BJ)": 2.82}, "dipole_e_Å": -0.56}, {"state": "intermediate 1", "is": "a minimum", "energy_eV": -0.29, "lengths_Å": {"Mo159–N164": 2.23, "N164–H166": 1.04, "Mo159–Cl160": 5.05, "H166–Cl160": 2.27}}, {"state": "intermediate 2", "is": "a minimum", "energy_eV": -0.71, "lengths_Å": {"Mo159–N164": 2.15, "N164–H166": 1.07, "Mo159–Cl160": 4.78, "H166–Cl160": 1.93}, "stiff_vibrations_per_cm": [1430, 1597, 1622, 2580, 3442, 3483, 3564], "bonded_neighbours_Å": {"Mo159": "N151 1.73, N164 2.15, N165 2.34, Cl163 2.34, Cl161 2.37, Cl162 2.39", "Cl160": "none", "N164": "H167 1.02, H166 1.07, N165 1.45, Mo159 2.15", "H166": "N164 1.07"}, "bader_charges_e": {"Mo159": 2.13, "Cl160": -0.78, "N164": -0.81, "H166": 0.49}, "moments_muB": {"cell": 1.0, "Mo159": 0.85}, "gap_eV": {"r²SCAN+rVV10": 1.86, "HSE06-D3(BJ)": 2.99}, "dipole_e_Å": -0.58, "other_bonds_since_the_reactants": "Mo159–N165 formed"}, {"state": "saddle 2", "is": "a saddle", "energy_eV": 0.16, "lengths_Å": {"Mo159–N164": 2.03, "N164–H166": 2.59, "Mo159–Cl160": 4.73, "H166–Cl160": 1.31}, "angles_deg": {"H166–N164–Mo159": 99, "Cl160–Mo159–N164": 38}, "imaginary_wavenumber_per_cm": 62, "stiff_vibrations_per_cm": [1393, 1615, 2603, 3444, 3459, 3571], "bonded_neighbours_Å": {"Mo159": "N151 1.76, N164 2.03, N165 2.26, Cl163 2.36, Cl162 2.41, Cl161 2.44", "Cl160": "H166 1.31", "N164": "H167 1.02, N165 1.44, Mo159 2.03", "H166": "Cl160 1.31"}, "bader_charges_e": {"Mo159": 2.12, "Cl160": -0.39, "N164": -0.73, "H166": 0.35}, "moments_muB": {"cell": 1.0, "Mo159": 0.86}, "gap_eV": {"r²SCAN+rVV10": 1.69, "HSE06-D3(BJ)": 2.89}, "dipole_e_Å": -0.53, "other_bonds_since_the_reactants": "Mo159–N165 formed"}, {"state": "the path's end", "is": "a minimum", "energy_eV": 0.16, "lengths_Å": {"Mo159–N164": 2.03, "N164–H166": 2.77, "Mo159–Cl160": 4.69, "H166–Cl160": 1.31}, "stiff_vibrations_per_cm": [1392, 1616, 2474, 3443, 3456, 3567], "bonded_neighbours_Å": {"Mo159": "N151 1.76, N164 2.03, N165 2.26, Cl163 2.37, Cl162 2.41, Cl161 2.45", "Cl160": "H166 1.31", "N164": "H167 1.02, N165 1.44, Mo159 2.03", "H166": "Cl160 1.31"}, "bader_charges_e": {"Mo159": 2.12, "Cl160": -0.4, "N164": -0.73, "H166": 0.35}, "moments_muB": {"cell": 1.0, "Mo159": 0.85}, "gap_eV": {"r²SCAN+rVV10": 1.68, "HSE06-D3(BJ)": 2.89}, "dipole_e_Å": -0.57, "other_bonds_since_the_reactants": "Mo159–N165 formed"}, {"state": "the surface after the step", "is": "a minimum", "lengths_Å": {"Mo159–N164": 2.04}, "stiff_vibrations_per_cm": [1407, 1601, 3434, 3473, 3590], "bonded_neighbours_Å": {"Mo159": "N151 1.76, N164 2.04, N165 2.25, Cl163 2.37, Cl161 2.42, Cl162 2.43", "N164": "H167 1.02, N165 1.44, Mo159 2.04"}, "bader_charges_e": {"Mo159": 2.13, "N164": -0.73}, "moments_muB": {"cell": 1.0, "Mo159": 0.86}, "gap_eV": {"r²SCAN+rVV10": 1.66, "HSE06-D3(BJ)": 2.86}, "band_edges_from_the_vacuum_eV": {"r²SCAN+rVV10": {"highest_filled": -4.78, "lowest_empty": -3.12}, "HSE06-D3(BJ)": {"highest_filled": -5.63, "lowest_empty": -2.76}}, "dipole_e_Å": -0.41, "other_bonds_since_the_reactants": "Mo159–N165 formed"}, {"state": "the leaving gas", "is": "a molecule of HCl", "lengths_Å": {"H166–Cl160": 1.28}, "stiff_vibrations_per_cm": [2970], "bonded_neighbours_Å": {"Cl160": "H166 1.28", "H166": "Cl160 1.28"}, "bader_charges_e": {"Cl160": -0.29, "H166": 0.29}, "homo_lumo_gap_eV": {"r²SCAN+rVV10": 7.77, "HSE06-D3(BJ)": 8.29}}]}, "structures": {"about": "Positions in Å of the reacting groups and the atoms that hold them, with the vacuum along +z. The slab is periodic in its plane, so two bonded atoms may be printed a cell apart. The minima and saddles are r²SCAN+rVV10's.", "the path's start": "N151 0.24 5.21 14.50; Mo159 0.02 5.15 16.23; Cl160 -1.06 3.05 16.52; Cl161 2.10 4.05 16.74; Cl162 -2.12 6.17 16.60; Cl163 1.00 7.23 16.85; N164 -0.05 5.04 18.64; N165 0.26 3.85 19.42; H166 -0.99 5.32 18.91; H167 0.56 5.78 18.98; H168 1.20 3.60 19.10; H169 -0.32 3.13 19.00", "saddle 1": "N151 0.30 5.38 14.56; Mo159 0.17 5.78 16.24; Cl160 -0.08 2.09 16.44; Cl161 2.43 6.01 16.83; Cl162 -2.15 5.62 16.65; Cl163 -0.01 8.05 16.60; N164 0.09 4.48 18.05; N165 1.19 3.89 18.77; H166 -0.45 3.67 17.68; H167 -0.50 4.97 18.72; H168 2.00 4.47 18.59; H169 1.34 3.00 18.29", "saddle 2": "N151 0.20 5.18 14.45; Mo159 -0.08 5.11 16.19; Cl160 0.43 0.55 17.31; Cl161 1.89 3.77 16.70; Cl162 -2.17 6.27 16.55; Cl163 0.99 6.95 17.22; N164 -1.16 3.45 16.67; N165 -0.83 3.95 17.98; H166 0.78 1.76 16.96; H167 -2.17 3.53 16.54; H168 -0.31 3.26 18.51; H169 -1.62 4.32 18.49", "the path's end": "N151 0.20 5.18 14.45; Mo159 -0.09 5.11 16.19; Cl160 0.61 0.65 17.46; Cl161 1.90 3.78 16.70; Cl162 -2.18 6.27 16.55; Cl163 0.98 6.94 17.24; N164 -1.18 3.46 16.63; N165 -0.84 3.91 17.95; H166 1.02 1.84 17.10; H167 -2.19 3.54 16.51; H168 -0.34 3.21 18.47; H169 -1.63 4.29 18.48"}, "notes_on_the_results": {"doubts": ["Another proposed path, which might be lower, came to nothing in DFT. It reacted in another way first.", "At saddle 2 none of the step's own bonds is clearly forming or breaking: each is either well beyond a bond's length or little changed by the unstable mode, in which H166 moves most. So it's either a very loose saddle or that of another motion on the way, such as a group's turning. Values that rest on it are this path's, and a better path may lie lower."]}, "run_times": ["search for the lowest product with the learned potential PET-MAD and D3(BJ), 2 runs (165 to 169 atoms): 632 to 773 s each on 16 vCPUs (Intel Xeon).", "first guesses at the step's saddles with the learned potential PET-MAD and D3(BJ), 3 runs (165 to 169 atoms): 776 to 1,011 s each on 16 vCPUs (AMD EPYC).", "relaxations with a learned potential, and not DFT, 4 runs (163 to 169 atoms): 45 to 62 s each on one shared H100.", "checks of the proposed structures with the learned potential PET-MAD and D3(BJ), 4 runs (165 to 169 atoms): 50 to 339 s each on 8 vCPUs (AMD EPYC).", "r²SCAN+rVV10 relaxation in our DFT code, with the learned potential PET-MAD choosing the steps, 18 runs (159 to 169 atoms): 32 to 339 s each on 16 vCPUs (AMD EPYC, AMD EPYC 9755, Intel Xeon).", "r²SCAN+rVV10 single point in our DFT code, with a search for lower electronic states, 30 runs (159 to 169 atoms): 38 to 362 s each on 16 vCPUs (AMD EPYC, Intel Xeon).", "r²SCAN+rVV10 relaxation of a molecule in our DFT code, with the learned potential PET-MAD choosing the steps, 4 runs (2 to 6 atoms): 12 to 71 s each on 8 vCPUs (AMD EPYC, Intel Xeon).", "r²SCAN+rVV10 single point of a molecule in our DFT code, with a search for lower electronic states, 4 runs (2 to 6 atoms): 12 to 48 s each on 8 vCPUs (AMD EPYC, Intel Xeon).", "search for the step's paths with the learned potential PET-MAD and D3(BJ), 2 runs (169 atoms): 17,229 to 17,952 s each on 16 vCPUs (AMD EPYC).", "searches for saddles and their ends with a learned potential, and not DFT, 6 runs (169 atoms): 44 to 467 s each on one shared H100.", "turning groups about their bonds, with no energies, 2 runs: 2 to 4 s each on 4 vCPUs (AMD EPYC, Intel Xeon).", "r²SCAN+rVV10 search for saddles and their ends in our DFT code, with the learned potential PET-MAD choosing the steps, 2 runs (169 atoms): 4,559 to 10,138 s each on 16 vCPUs (AMD EPYC, Intel Xeon).", "rev-vdW-DF2 single point in our DFT code, with a search for lower electronic states, 4 runs (163 to 169 atoms): 80 to 121 s each on 16 vCPUs (AMD EPYC, Intel Xeon).", "RPBE single point in our DFT code, with a search for lower electronic states, 4 runs (163 to 169 atoms): 57 to 130 s each on 16 vCPUs (AMD EPYC, Intel Xeon).", "HSE06-D3(BJ) single point in our DFT code, with a search for lower electronic states, 3 runs (163 to 169 atoms): 13 to 17 s each on one H200.", "ωB97M-V single point in our DFT code, with a search for lower electronic states, 3 runs (163 to 169 atoms): 31 to 42 s each on one H200.", "rev-vdW-DF2 single point of a molecule in our DFT code, with a search for lower electronic states, 3 runs (2 to 6 atoms): 9 to 37 s each on 8 vCPUs (AMD EPYC, Intel Xeon).", "RPBE single point of a molecule in our DFT code, with a search for lower electronic states, 3 runs (2 to 6 atoms): 5 to 20 s each on 8 vCPUs (AMD EPYC, Intel Xeon).", "HSE06-D3(BJ) single point of a molecule in our DFT code, with a search for lower electronic states, 3 runs (2 to 6 atoms): 11 to 37 s each on 8 vCPUs (AMD EPYC, Intel Xeon).", "ωB97M-V single point of a molecule in our DFT code, with a search for lower electronic states, 3 runs (2 to 6 atoms): 32 to 91 s each on 8 vCPUs (AMD EPYC, Intel Xeon).", "rev-vdW-DF2 single points on 5 structures in our DFT code, with a search for lower electronic states, 2 runs (169 atoms): 441 to 505 s each on 16 vCPUs (AMD EPYC).", "RPBE single points on 5 structures in our DFT code, with a search for lower electronic states, 2 runs (169 atoms): 252 to 565 s each on 16 vCPUs (AMD EPYC).", "HSE06-D3(BJ) single points on 5 structures in our DFT code, with a search for lower electronic states (169 atoms): 79 s on one H200.", "ωB97M-V single points on 5 structures in our DFT code, with a search for lower electronic states (169 atoms): 186 s on one H200.", "r²SCAN+rVV10 force constants by finite differences in our DFT code, 13 runs (163 to 169 atoms): 771 to 2,351 s each on 16 vCPUs (AMD EPYC, Intel Xeon).", "r²SCAN+rVV10 force constants by finite differences in our DFT code, 3 runs (2 to 6 atoms): 39 to 76 s each on 8 vCPUs (AMD EPYC, Intel Xeon).", "HSE06-D3(BJ) single points on 5 structures in our DFT code, with a search for lower electronic states (169 atoms): 1,584 s on 16 vCPUs (Intel Xeon).", "ωB97M-V single points on 5 structures in our DFT code, with a search for lower electronic states (169 atoms): 4,822 s on 16 vCPUs (AMD EPYC).", "HSE06-D3(BJ) single point in our DFT code, with a search for lower electronic states (169 atoms): 271 s on 16 vCPUs (Intel Xeon).", "ωB97M-V single point in our DFT code, with a search for lower electronic states (169 atoms): 1,001 s on 16 vCPUs (AMD EPYC)."]}